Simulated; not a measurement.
{"formula": "Ta3PoI7", "space_group": "P3m1", "property": "effective masses", "method": {"name": "r²SCAN+rVV10 without spin–orbit coupling or phonons, as the bare bands' conductivity masses, averaged over each edge's carriers at 300 K", "program": "The DFT code and BoltzTraP2 26.3.1"}, "notes": ["A carrier's mass is the harmonic mean over directions.", "The distance to the next band is the least at one k-point, among the states within 0.1 eV of the edge.", "Spin–orbit coupling on its heavy atoms can change the masses markedly.", "Spin–orbit coupling splits a degenerate valence top, and can make the holes' density-of-states mass lighter.", "The remaining notes are on the crystal's structure and ground state.", "Nearly all the compounds of Po from which the hull is built are copies of like elements' compounds, so a missing competing phase is likelier than usual.", "Without spin–orbit coupling, the gap in r²SCAN+rVV10 of a compound of Pb, Bi or Po can be far wider than the real one, as it is in PbTe and Bi₂Te₃.", "With spin–orbit coupling a gap in r²SCAN+rVV10 is usually too narrow, so it needn't be nearer the real one than the gap without."], "caution": "Some of these results are doubtful; see the notes after them.", "structure": {"cell": {"a": 7.633, "c": 7.113}, "sites": [["Ta", "3d", 0.1303, 0.8697, 0], ["Po", "1a", 0, 0, 0.3099], ["I", "1b", "1/3", "2/3", 0.7927], ["I", "3d", 0.5012, 0.4988, 0.2142], ["I", "3d", 0.8306, 0.1694, 0.7406]], "relaxed_in": "r²SCAN+rVV10", "starting_structure": "a calculated one, made by putting other elements into a structure from the Materials Project or the Crystallography Open Database, with its cell estimated from like compounds, by learned potentials and a fit to DFT's volumes"}, "values": {"electron_mass_mₑ": 1.2, "electron_masses_by_direction_mₑ": {"in the ab plane": 2.3, "along c": 0.6}, "electron_density_of_states_mass_mₑ": 1.2, "effective_density_of_conduction_states_at_300_K_per_cm3": 3.4e+19, "conduction_bottom_at": "Γ", "distance_to_the_next_conduction_band_eV": 1.09, "hole_mass_mₑ": 4.2, "hole_masses_by_direction_mₑ": {"in the ab plane": 6.3, "along c": 2.5}, "hole_density_of_states_mass_mₑ": 6.8, "effective_density_of_valence_states_at_300_K_per_cm3": 4.4e+20, "valence_top_at": "Γ", "distance_to_the_next_valence_band_eV": 0.0}, "ground_state": {"method": "r²SCAN+rVV10", "program": "dft", "energy_above_hull_meV_per_atom": 3, "magnetic_order": "none"}, "notes_on_the_results": {"notes": ["Two bands meet at the valence top, to within 5 meV."], "on_the_method": {"known_error": "We have no test on bands as narrow as its holes', whose masses depend strongly on the functional, and whose real carriers often hop as small polarons."}}, "run_times": {"this_property": ["r²SCAN+rVV10 single point with band energies, 5 runs (11 atoms, 80 k-points): from 15 s (bands at 27 k-points) to 3.2 min (bands at 320 k-points) on 16 vCPUs, summing to 7.0 min.", "BoltzTraP2, band interpolation and Boltzmann transport (11 atoms, 3 bands, 253 irreducible k-points): 3 s on 4 vCPUs (AMD EPYC).", "Together these used 1.9 vCPU-hours."]}}